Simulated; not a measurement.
{"material": "amorphous Y₂Zr₂O₇ on 4H-SiC", "family": "amorphous insulators on GaN and silicon carbide", "design": {"channel": "4H-SiC", "host": "Zr", "guest": "Y", "share": 0.5, "nitrogen": 0}, "what": "one cell of amorphous Y₂Zr₂O₇", "formula": "Y18Zr18O63", "method": "Quenched from the melt with the learned potential PET-MAD, which also gave the vibrations, and relaxed with its cell in r²SCAN (our DFT code). The gap with vibrations is from one snapshot, so its difference from the gap at rest is noisy. A gap is at Γ. It passes over one filled level for every 20 anions, and up to as many empty ones that are spread over fewer than ten atoms. The optical permittivity is from r²SCAN in VASP.", "check_against_measurements": {"summary": "Barriers for holes were compared with 18 photoemission values from three groups, mostly of simple oxides on GaN. A change of insulator within one group's values was 0.63 eV off, against 1.03 eV for predicting no change, but among the metal oxides alone it was hardly better than predicting no change. Barriers for electrons failed the same check (1.6 eV off, no better than no change), and oxynitrides, the interface's own dipole and the other properties are unchecked.", "properties": {"barrier for holes": {"bar": "missed, with an error in a change of 0.63 eV, where 0.5 was allowed and predicting no change gives 1.03", "least_change_taken_as_resolved": "0.65 eV"}}, "failed": {"barrier for electrons": "an error in a change of 1.63 eV, against a bar of 0.50 and 1.60 for predicting no change"}}, "known_limit": "Against 12 measured cases on GaN and SiC, ten of this method's conduction edges were within about 0.8 eV, as often high as low. MgO's was about 3 eV too low, and that of an oxide of Al and Ti 1.5 eV too high. So a change in the barrier for electrons between insulators was no better than predicting none.", "caveats": ["By our own rule, a cell is partly crystallised if its cations' strongest Bragg peak is over half a perfect crystal's. Glassy ones have 0.15 to 0.4 of it, and some lie between.", "The hybrid's gaps of these glasses can miss those of real films by about 2 eV either way. Silica's is 9.9 eV against a measured 8.9 (Afanas'ev and Stesmans, 2000), and MgO's barriers on GaN are 2.3 eV for holes and 0.1 for electrons, against a measured 1.2 and 2.8 (Supardan and colleagues, 2019)."], "quench_ps": 14.1, "partly_crystallised": false, "density_g_cm3": 5.108, "optical_permittivity_zz": 4.08, "gap_ev": {"r2scan": 4.337, "hse06": 5.408, "dielectric_dependent_pbe0": 6.123, "dielectric_dependent_pbe0_with_vibrations": 5.71}, "cations": {"Y": {"anions_around": 7.0, "median_bond_angstrom": 2.311}, "Zr": {"anions_around": 6.278, "median_bond_angstrom": 2.109}}, "largest_force_left_ev_angstrom": 0.223, "structure_from_learned_potential": {"lattice_angstrom": [[11.154, 0.0, 0.0], [0.0, 11.154, 0.0], [0.0, 0.0, 11.154]], "sites_fractional": [["O", 0.6472, 0.7678, 0.0764], ["Y", 0.3385, 0.92, 0.1872], ["Y", 0.6367, 0.7881, 0.4663], ["Y", 0.0986, 0.1646, 0.1037], ["O", 0.343, 0.7133, 0.1906], ["O", 0.5945, 0.6643, 0.636], ["O", 0.2288, 0.2968, 0.4883], ["Y", 0.9008, 0.1784, 0.7053], ["Y", 0.262, 0.3714, 0.9249], ["Zr", 0.1887, 0.7312, 0.6762], ["O", 0.237, 0.0698, 0.5516], ["O", 0.8946, 0.5572, 0.8515], ["Y", 0.4169, 0.5198, 0.1968], ["Zr", 0.9263, 0.3917, 0.9213], ["O", 0.4562, 0.3878, 0.3532], ["O", 0.0376, 0.0328, 0.8256], ["O", 0.3614, 0.1339, 0.2499], ["O", 0.6598, 0.4897, 0.8153], ["Zr", 0.6127, 0.3106, 0.7806], ["O", 0.6978, 0.9225, 0.2944], ["Zr", 0.5331, 0.5364, 0.9403], ["Y", 0.1125, 0.4099, 0.6146], ["O", 0.4901, 0.3271, 0.6464], ["O", 0.4718, 0.3647, 0.9012], ["O", 0.3606, 0.5367, 0.004], ["Zr", 0.8983, 0.971, 0.929], ["O", 0.5092, 0.8893, 0.5837], ["Zr", 0.3448, 0.2147, 0.6264], ["O", 0.9434, 0.0394, 0.553], ["Y", 0.559, 0.0706, 0.2977], ["O", 0.3355, 0.7462, 0.5383], ["O", 0.9276, 0.8412, 0.0718], ["Zr", 0.8834, 0.8847, 0.6571], ["O", 0.0077, 0.3342, 0.7732], ["O", 0.2562, 0.1766, 0.9691], ["O", 0.8821, 0.8078, 0.8305], ["O", 0.1226, 0.2644, 0.2696], ["Y", 0.446, 0.1925, 0.0489], ["O", 0.7935, 0.2794, 0.8624], ["O", 0.8667, 0.6161, 0.1158], ["O", 0.3586, 0.8893, 0.9711], ["O", 0.4739, 0.1303, 0.4972], ["Zr", 0.3482, 0.9336, 0.5003], ["O", 0.703, 0.2119, 0.649], ["O", 0.4603, 0.9057, 0.3562], ["O", 0.9824, 0.0534, 0.3006], ["Y", 0.073, 0.5012, 0.1968], ["O", 0.1169, 0.7525, 0.8501], ["O", 0.7169, 0.386, 0.3407], ["Y", 0.2788, 0.7071, 0.967], ["O", 0.16, 0.9758, 0.1101], ["O", 0.7051, 0.6557, 0.3064], ["Zr", 0.5611, 0.8879, 0.9801], ["O", 0.6177, 0.2087, 0.1501], ["O", 0.728, 0.9963, 0.0031], ["O", 0.3439, 0.3442, 0.1304], ["O", 0.5959, 0.1695, 0.8994], ["O", 0.5014, 0.7075, 0.8982], ["O", 0.396, 0.1008, 0.7511], ["Y", 0.2431, 0.0093, 0.8513], ["O", 0.9193, 0.133, 0.0262], ["O", 0.9188, 0.5145, 0.5845], ["O", 0.8096, 0.7249, 0.5836], ["O", 0.3208, 0.6437, 0.7696], ["O", 0.7186, 0.1516, 0.3957], ["Zr", 0.8514, 0.3939, 0.4628], ["Zr", 0.7748, 0.7794, 0.1949], ["Zr", 0.7374, 0.1838, 0.0238], ["Zr", 0.8303, 0.0137, 0.3984], ["O", 0.5022, 0.0024, 0.1098], ["Y", 0.5861, 0.3019, 0.4754], ["Zr", 0.7551, 0.49, 0.2], ["O", 0.7365, 0.9369, 0.5467], ["Y", 0.0928, 0.1419, 0.4412], ["O", 0.5707, 0.8956, 0.802], ["Y", 0.2541, 0.6769, 0.3742], ["O", 0.9236, 0.4936, 0.3335], ["Y", 0.055, 0.8744, 0.2408], ["O", 0.5969, 0.5098, 0.1054], ["O", 0.0795, 0.682, 0.298], ["Y", 0.6026, 0.0382, 0.6765], ["O", 0.9735, 0.2775, 0.5282], ["O", 0.1088, 0.6226, 0.0433], ["O", 0.2954, 0.8789, 0.7066], ["O", 0.8934, 0.8286, 0.3516], ["O", 0.7073, 0.4403, 0.5734], ["O", 0.2489, 0.3338, 0.732], ["Zr", 0.4632, 0.7625, 0.7177], ["O", 0.8211, 0.3658, 0.0823], ["O", 0.805, 0.0172, 0.7685], ["O", 0.0369, 0.8073, 0.5978], ["Zr", 0.7578, 0.5748, 0.6783], ["Zr", 0.9684, 0.6924, 0.9548], ["Y", 0.9674, 0.6702, 0.462], ["O", 0.1463, 0.5966, 0.5472], ["O", 0.2201, 0.8878, 0.3609], ["O", 0.0779, 0.3695, 0.0238], ["O", 0.2433, 0.493, 0.2927], ["Zr", 0.3028, 0.2987, 0.3089]]}, "structure_after_r2scan": {"lattice_angstrom": [[11.455, 0.587, 0.203], [0.587, 11.59, -0.209], [0.203, -0.209, 10.443]], "sites_fractional": [["O", 0.6789, 0.7264, 0.071], ["Y", 0.3136, 0.9528, 0.1511], ["Y", 0.6657, 0.8002, 0.4862], ["Y", 0.0425, 0.1613, 0.1176], ["O", 0.2394, 0.7824, 0.1531], ["O", 0.6107, 0.691, 0.6531], ["O", 0.2334, 0.2782, 0.4894], ["Y", 0.9062, 0.176, 0.7282], ["Y", 0.1885, 0.347, 0.9344], ["Zr", 0.2066, 0.7121, 0.6465], ["O", 0.2438, 0.0704, 0.5836], ["O", 0.9092, 0.57, 0.8381], ["Y", 0.4731, 0.4061, 0.1556], ["Zr", 0.8954, 0.4217, 0.9455], ["O", 0.4503, 0.3309, 0.344], ["O", 0.0225, 0.0124, 0.7975], ["O", 0.3519, 0.1323, 0.2189], ["O", 0.6904, 0.5385, 0.8595], ["Zr", 0.6268, 0.3648, 0.7762], ["O", 0.6865, 0.9148, 0.3067], ["Zr", 0.5749, 0.5947, 0.0095], ["Y", 0.1057, 0.4002, 0.626], ["O", 0.4978, 0.318, 0.6638], ["O", 0.5553, 0.4117, 0.9586], ["O", 0.4023, 0.5881, 0.0867], ["Zr", 0.9191, 0.9596, 0.957], ["O", 0.494, 0.8797, 0.5612], ["Zr", 0.3553, 0.2089, 0.6278], ["O", 0.9412, 0.0438, 0.5504], ["Y", 0.5391, 0.0647, 0.2844], ["O", 0.2918, 0.7447, 0.4623], ["O", 0.9469, 0.797, 0.0861], ["Zr", 0.9004, 0.8994, 0.6657], ["O", 0.0151, 0.3391, 0.8082], ["O", 0.2095, 0.1537, 0.9718], ["O", 0.9045, 0.8139, 0.8395], ["O", 0.1137, 0.2553, 0.2781], ["Y", 0.4262, 0.1606, 0.9879], ["O", 0.7893, 0.3098, 0.8557], ["O", 0.894, 0.56, 0.0991], ["O", 0.3163, 0.893, 0.9364], ["O", 0.493, 0.1296, 0.5057], ["Zr", 0.328, 0.9159, 0.4795], ["O", 0.7369, 0.2358, 0.6194], ["O", 0.4292, 0.915, 0.3157], ["O", 0.9665, 0.0686, 0.2928], ["Y", 0.0653, 0.4849, 0.202], ["O", 0.135, 0.7239, 0.8361], ["O", 0.7219, 0.3888, 0.369], ["Y", 0.2949, 0.7048, 0.9563], ["O", 0.0694, 0.9745, 0.0605], ["O", 0.7579, 0.6717, 0.3279], ["Zr", 0.6093, 0.8755, 0.9793], ["O", 0.5708, 0.2123, 0.1271], ["O", 0.7547, 0.9355, 0.0525], ["O", 0.3328, 0.3227, 0.0687], ["O", 0.6052, 0.1938, 0.8678], ["O", 0.5027, 0.7381, 0.9228], ["O", 0.3984, 0.1108, 0.7773], ["Y", 0.2184, 0.0113, 0.8152], ["O", 0.8742, 0.135, 0.0195], ["O", 0.912, 0.5155, 0.595], ["O", 0.8266, 0.7422, 0.6009], ["O", 0.358, 0.6596, 0.7454], ["O", 0.6995, 0.1429, 0.3564], ["Zr", 0.8432, 0.383, 0.5047], ["Zr", 0.791, 0.7956, 0.1963], ["Zr", 0.7145, 0.2262, 0.0173], ["Zr", 0.8252, 0.0226, 0.397], ["O", 0.4988, 0.9891, 0.0749], ["Y", 0.5931, 0.2877, 0.4702], ["Zr", 0.7716, 0.5036, 0.2392], ["O", 0.7425, 0.9549, 0.5597], ["Y", 0.0954, 0.1253, 0.4439], ["O", 0.5836, 0.9124, 0.8003], ["Y", 0.2809, 0.6451, 0.2826], ["O", 0.925, 0.4712, 0.3522], ["Y", 0.0655, 0.866, 0.2396], ["O", 0.6037, 0.537, 0.1898], ["O", 0.0867, 0.6639, 0.2923], ["Y", 0.618, 0.0685, 0.6951], ["O", 0.9818, 0.273, 0.5531], ["O", 0.1293, 0.5492, 0.0016], ["O", 0.294, 0.8656, 0.675], ["O", 0.9013, 0.847, 0.3493], ["O", 0.7027, 0.458, 0.6239], ["O", 0.2521, 0.3339, 0.7384], ["Zr", 0.4652, 0.7925, 0.7282], ["O", 0.7776, 0.371, 0.0938], ["O", 0.8019, 0.0287, 0.7904], ["O", 0.051, 0.8034, 0.5878], ["Zr", 0.7686, 0.6025, 0.7031], ["Zr", 0.0, 0.6732, 0.9419], ["Y", 0.9764, 0.6603, 0.4705], ["O", 0.1405, 0.5727, 0.5648], ["O", 0.1943, 0.967, 0.3444], ["O", 0.0228, 0.3467, 0.0579], ["O", 0.2508, 0.4628, 0.2663], ["Zr", 0.2836, 0.2876, 0.2997]]}, "run_times": ["r²SCAN and HSE06 on the channel's crystal in our DFT code (8 atoms): 8 s on 16 vCPUs (Intel Xeon).", "melt, quench and vibrations of the glass with PET-MAD, 6 runs (99 atoms): 1,968 to 2,516 s each on 4 vCPUs (AMD EPYC).", "r²SCAN relaxation of the glass in our DFT code, 6 runs (99 atoms): 97 to 996 s each on 16 vCPUs (AMD EPYC, Intel Xeon).", "levels of the glass in our DFT code, once with HSE06 and twice with dielectric-dependent PBE0, 6 runs (99 atoms): 216 to 471 s each on 16 vCPUs (AMD EPYC, Intel Xeon).", "melt and quench of the insulator on the channel with PET-MAD, 10 runs (268 atoms): 637 to 2,072 s each on 16 vCPUs (AMD EPYC, Intel Xeon).", "r²SCAN relaxation of the stack in our DFT code, 10 runs (364 atoms): 155 to 815 s each on 16 vCPUs (AMD EPYC, Intel Xeon)."]}